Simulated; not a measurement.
{"formula": "ZnMnAl4Se8", "space_group": "C2", "property": "electric field gradients and quadrupole couplings", "method": {"name": "r²SCAN", "program": "dft", "known_error": "In our tests on 74 crystals, none a known magnet or with a U, 83 quadrupole couplings lay typically 10% from the measured ones, but small ones can be far off, and in four salts with nearly degenerate d orbitals Fe's Mössbauer splittings were mostly 1.6 to 3 times too large."}, "notes": ["The gradients are for atoms at rest. Vzz is the tensor's principal value of largest size. A coupling is the size of eQVzz/h, for the isotope's tabulated quadrupole moment Q (Stone, IAEA, INDC(NDS)-0833, 2021). A site's number counts its element's sites in the structure's order.", "The gradients are those of the magnetic state, whose order, uneven filling of the orbitals or slight distortion can give a site a gradient or an asymmetry that the structure's symmetry forbids. Where it makes a site's atoms differ, the largest is given. An NQR line leaves out the hyperfine field of that order, which would split it.", "The remaining notes are on the crystal's structure and ground state.", "r²SCAN can choose the wrong magnetic order, or give one to a crystal that really has none."], "caution": "The crystal's structure or ground state is in some doubt; see the notes after the results.", "values": {"sites": {"Zn": {"Vzz_1e21_V_per_m2": 1.14, "asymmetry": 0.15, "isotope": "67Zn", "quadrupole_coupling_size_MHz": 3.35, "highest_NQR_line_MHz": 1.0}, "Mn": {"Vzz_1e21_V_per_m2": 1.03, "asymmetry": 0.25, "isotope": "55Mn", "quadrupole_coupling_size_MHz": 8.22, "highest_NQR_line_MHz": 2.44}, "Al1": {"Vzz_1e21_V_per_m2": -0.112, "asymmetry": 0.52, "Vzz_axis": "along b", "isotope": "27Al", "quadrupole_coupling_size_MHz": 0.395, "highest_NQR_line_MHz": 0.113}, "Al2": {"Vzz_1e21_V_per_m2": -0.107, "asymmetry": 0.53, "Vzz_axis": "along b", "isotope": "27Al", "quadrupole_coupling_size_MHz": 0.38, "highest_NQR_line_MHz": 0.109}, "Al3": {"Vzz_1e21_V_per_m2": 0.067, "asymmetry": 0.7, "Vzz_axis": "at 21° to its shortest bond (to Se)", "isotope": "27Al", "quadrupole_coupling_size_MHz": 0.236, "highest_NQR_line_MHz": 0.066}, "Se1": {"Vzz_1e21_V_per_m2": -16.6, "asymmetry": 0.28}, "Se2": {"Vzz_1e21_V_per_m2": -14.1, "asymmetry": 0.67}, "Se3": {"Vzz_1e21_V_per_m2": -14.4, "asymmetry": 0.72}, "Se4": {"Vzz_1e21_V_per_m2": -16.2, "asymmetry": 0.21}}}, "structure": {"cell": {"a": 7.966, "b": 10.873, "c": 7.969, "beta": 89.98}, "sites": [["Zn", "2a", 0, 0, 0], ["Mn", "2b", 0, 0.5009, 0.5], ["Al", "2a", 0, 0.5012, 0], ["Al", "2b", 0, 0.9996, 0.5], ["Al", "4c", 0.2494, 0.7504, 0.247], ["Se", "4c", 0.0031, 0.1305, 0.2554], ["Se", "4c", 0.0057, 0.6341, 0.7608], ["Se", "4c", 0.2402, 0.8665, 0.5027], ["Se", "4c", 0.2437, 0.3704, 0.0057]], "relaxed_in": "r²SCAN", "starting_structure": "a guess, made by putting other elements into another crystal's structure, and relaxing or resizing it with learned potentials"}, "ground_state": {"method": "r²SCAN", "program": "dft", "energy_above_hull_meV_per_atom": 1, "magnetic_order": "antiferromagnetic"}, "notes_on_the_results": {"notes": ["By Löwdin's projections, Al1's p orbital along the axis of Vzz holds 0.54 electrons, and the two across it 0.56 each on average; Al2's p orbital along the axis of Vzz holds 0.54 electrons, and the two across it 0.55 each on average; Al3's p orbital along the axis of Vzz holds 0.56 electrons, and the two across it 0.55 each on average. These counts move charge from anions to cations, so they compare only between sites with like neighbours, and to about 0.03 electron. In our tests an imbalance of under 0.2 electron followed the gradient poorly.", "The remaining notes are on the crystal's structure and ground state.", "Without a U, the gap in r²SCAN of a compound with moments on an open d shell can be several times too narrow."]}, "run_times": {"this_property": ["r²SCAN single point with electric field gradients (28 atoms, 64 k-points, spin-polarised): 1.8 min on 16 vCPUs (AMD EPYC).", "r²SCAN single point (28 atoms, 64 k-points, spin-polarised): 2.0 min on 16 vCPUs (AMD EPYC).", "Together these used 61 vCPU-minutes."]}}